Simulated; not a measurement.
{"formula": "Bi12TiO20", "space_group": "I23", "property": "an insulator's quasiparticle gap, as photoemission measures it", "method": {"name": "G₀W₀, starting from the crystal as relaxed in r²SCAN", "program": "dft", "settings": {"start": "HSE06"}, "as_run": ["G₀W₀ from HSE06, by the DFT code, on the structure that r²SCAN relaxed in the DFT code, with the screening's full dependence on frequency and without spin–orbit coupling or phonons."], "by_quantity": ["band gap, least direct gap: G₀W₀ from HSE06"], "in_general": "One step of many-body perturbation theory corrects a starting functional's band edges for screened exchange and correlation. Excitons, phonons and spin–orbit coupling, which usually lower absorption edges, are left out. Started from r²SCAN it averaged 0.1 eV above 24 simple solids' measured gaps, and started from HSE06 0.3, scattering by 0.2. From r²SCAN, shallow filled d levels left gaps too narrow, by 1.4 eV in CuCl and 0.5 in ZnO, probably partly because our basis is incomplete. The DFT code calculates the quasiparticle levels. Our own scripts extrapolate them in plane waves and k-points, interpolate the corrections onto the crystal's denser bands, and for heavy atoms may estimate spin–orbit coupling from its effect in r²SCAN."}, "notes": ["G₀W₀ from HSE06, by the DFT code, on the structure that r²SCAN relaxed in the DFT code, with the screening's full dependence on frequency and without spin–orbit coupling or phonons."], "structure": {"cell": {"a": 10.217}, "sites": [["Bi", "24f", 0.0159, 0.1769, 0.3189], ["Ti", "2a", 0, 0, 0], ["O", "8c", 0.1932, 0.1932, 0.1932], ["O", "8c", 0.3967, 0.3967, 0.3967], ["O", "24f", 0.0125, 0.3667, 0.7478]], "relaxed_in": "r²SCAN", "starting_structure": "a calculated one from the Materials Project"}, "values": {"band_gap_by_G₀W₀_from_HSE06_in_eV": 4.03, "least_direct_gap_by_G₀W₀_from_HSE06_in_eV": 4.45, "excess_of_the_least_direct_gap_over_the_band_gap_by_G₀W₀_from_HSE06_in_eV": 0.42}, "notes_on_the_results": {"notes": ["Band gap by G₀W₀: 4.03 eV, indirect, from Γ to H. The least direct gap is 4.45 eV, at a point near k = (0.59, 0.03, 0). Here k is in the reciprocal axes of the conventional cell.", "In HSE06, G₀W₀'s two edge states lie 3.53 eV apart. With bare exact exchange in place of HSE06's exchange and correlation they would lie 10.1 eV apart, so screening takes back 6.0 eV. The quasiparticles' weights Z are 0.78 at the top and 0.84 at the bottom.", "Convergence: 16 k-points, with the screening and the empty bands cut off at 100 eV, give an unconverged 3.59 eV. Extrapolating the mesh, from 8 and 16 points, changes that by 0.00 eV. Extrapolating the basis, by runs with harder PAW files and cutoffs of up to 260 eV on a coarser mesh, from r²SCAN, and by a remainder that is fitted to higher cutoffs in small cells, changes it by +0.45 eV. The numerical error is about ±0.10 eV, mostly from the basis.", "Spin–orbit coupling narrows r²SCAN's gap by 0.29 eV."], "on_the_method": {"caveats": ["The numerical error is about ±0.10 eV, mostly from the basis."], "uncertainty_of_the_calculation": {"band gap": "0.1 eV"}}}, "run_times": {"this_calculation": ["G₀W₀@HSE06 quasiparticle energies with their ground state (33 atoms, 2×2×2 k-mesh, 1,367 bands, 100 eV screening cutoff): 22 min on 16 vCPUs (AMD EPYC).", "G₀W₀@HSE06 quasiparticle energies with their ground state (33 atoms, 16 k-points, 1,367 bands, 100 eV screening cutoff): 10 min on 60 vCPUs (AMD EPYC).", "G₀W₀@r²SCAN quasiparticle energies with their ground state (33 atoms, 1 k-point, 1,367 bands, 100 eV screening cutoff): 2.6 min on 4 vCPUs (AMD EPYC).", "G₀W₀@r²SCAN quasiparticle energies with their ground state, 2 runs (33 atoms, 1 k-point): 2.2 min (1,507 bands, 105 eV screening cutoff) and 4.8 min (2,770 bands, 165 eV screening cutoff) on 16 vCPUs.", "G₀W₀@r²SCAN quasiparticle energies with their ground state (33 atoms, 1 k-point, 5,280 bands, 260 eV screening cutoff): 11 min on 60 vCPUs (Intel Xeon).", "r²SCAN single point with band energies, 2 runs (33 atoms, 3×3×3 k-mesh): 26 s (bands at 1 k-point) and 32 s (bands at 3 k-points) on 4 vCPUs (AMD EPYC).", "r²SCAN+SOC single point with band energies (33 atoms, 3×3×3 k-mesh, with a search for the band edges over many further k-points): 10 min on 16 vCPUs (AMD EPYC).", "Together these used 31 vCPU-hours."]}}